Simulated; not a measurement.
{"formula": "CaCu4P2", "space_group": "P4_2/mnm", "property": "surface energy and work function", "of": {"face": "(2 1 1)", "termination": "Cu, with CuP at 0.15 Å beneath it as cut"}, "method": {"name": "r²SCAN on a slab", "program": "dft", "known_error": "In our r²SCAN tests, work functions were 0.2 eV too low on average and up to 0.7 (37 faces of 16 crystals), and five elements' mean surface energies within 21% of measurement; compounds' are untested."}, "notes": ["The surface stress is rough: in our test on one face of a metal, it went from 0.8 to 1.9 N/m with the mesh and the thickness.", "The slab is bare and stoichiometric. A learned potential (PET-OMat) chose its cut and starting positions, from which r²SCAN relaxed it. A reconstruction may have been missed, and no other thickness was tried."], "caution": "The crystal's structure or ground state is in some doubt; see the notes after the results.", "structure": {"cell": {"a": 7.256, "c": 3.769}, "sites": [["Ca", "2a", 0, 0, 0], ["Cu", "8i", 0.1639, 0.5834, 0], ["P", "4f", 0.2805, 0.2805, 0]], "relaxed_in": "r²SCAN", "starting_structure": "a calculated one from the Materials Project", "slab": {"atoms": 70, "thickness_A": 12.3, "surface_cell": {"a": 8.18, "b": 10.46, "gamma": 109.4}}}, "values": {"surface_energy_J_per_m2": 1.0, "work_function_eV": 4.09, "tensile_surface_stress_averaged_over_directions_N_per_m": 1.1, "outer_atoms_move_out_from_slab_middle_A": {"Cu": -0.29}}, "ground_state": {"method": "r²SCAN", "program": "dft", "energy_above_hull_meV_per_atom": 0, "magnetic_order": "none"}, "notes_on_the_results": {"notes": ["The cut breaks 14.9 Cu–Cu (2.59 to 2.67 Å), 12.4 Cu–P (2.36 to 2.40 Å) and 7.4 Ca–P (2.88 to 2.94 Å) bonds per nm², for the two new faces together.", "The remaining notes are on the crystal's structure and ground state.", "Learned potentials relaxed some other structures of this formula and put them higher, and DFT didn't calculate them, so one may still be lower."]}, "run_times": {"this_property": ["The learned potential PET-OMat, first guess at the structure, which DFT may not use (14 atoms): 13 s on 4 vCPUs (AMD EPYC).", "The learned potential PET-OMat, screening and relaxations of candidate slabs, 3 runs (at most 112 atoms): from 96 s (1 face) to 4.1 min (11 faces) on 16 vCPUs (AMD EPYC), summing to 8.0 min.", "r²SCAN relaxation in a fixed cell (70 atoms, 20 k-points, cell with vacuum, 5 steps): 7 s on one H100 GPU.", "r²SCAN relaxation in a fixed cell (28 atoms, 40 k-points, cell with vacuum, 4 steps): 78 s on 4 vCPUs (Intel Xeon 6975P-C).", "r²SCAN single point (70 atoms, 42 k-points, cell with vacuum): 3.0 min on 16 vCPUs (AMD EPYC).", "r²SCAN single point, 3 runs: from 2.4 min (14 atoms, 1,134 k-points) to 4.9 min (28 atoms, 90 k-points, cell with vacuum) on 4 vCPUs, summing to 9.9 min.", "r²SCAN relaxation in a fixed cell, 2 runs (cell with vacuum): 65 s (56 atoms, 25 k-points, 4 steps) and 68 s (28 atoms, 50 k-points, 5 steps) on 16 vCPUs.", "r²SCAN single point, 4 runs: from 25 s (14 atoms, 1,080 k-points) to 2.7 min (56 atoms, 64 k-points, cell with vacuum) on 16 vCPUs (Intel Xeon), summing to 5.2 min.", "Together these used 5.7 vCPU-hours and 7 s of an H100.", "These runs were for 4 cuts of its faces together."]}}